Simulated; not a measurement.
{"formula": "Ca5ZnO6", "space_group": "C2/m", "property": "point defect", "of": {"defect": "interstitial O"}, "method": {"name": "r²SCAN supercell at one k-point, searched from several starting structures in PBEsol, relaxed in VASP, given its energies by single points in our DFT code, corrected for its size, and set against HSE06's band edges", "program": "VASP 6.6.1 for the supercells' structures, with our DFT code for their energies, our DFT code for the band edges and the permittivity, and pydefect 0.10.1 for the correction", "known_error": "This sort of defect wasn't checked systematically, but donors' levels deeper than 0.1 eV were 0.4 eV from measured ones on average, and anion vacancies' 0.6 eV; formation energies were 0.5 eV off for Schottky and Frenkel pairs, nearly all in halides, and a like calculation of neutral oxygen vacancies was 0.8 eV off. All those tests but the oxygen vacancies' had VASP's energies for the supercells, and not our DFT code's. The cells weren't relaxed again in our DFT code, which would usually change the energies only slightly. A capture's relaxation and emission peak are more sensitive to that."}, "notes": ["Charges from +2 to −2 were calculated, in a supercell of 72 atoms whose images lie 10.0 Å apart. There, at one mean-value k-point, away from Γ, VASP relaxed 16 defect structures with PBEsol, and then, with r²SCAN, the best at each charge that the defect held. A relaxation stops, often at its first step in the second functional, once it is predicted to gain under 4 meV more in the first or 8 meV in the second, and that gain is counted. One that runs out of steps may have up to 50 meV left. The size correction (after Kumagai and Oba) uses a static permittivity of 27 to 72 by axis.", "The remaining notes are on the crystal's structure and ground state.", "The gap in r²SCAN is typically 20 to 30% too narrow, by our tests."], "caution": "Some of these results are doubtful; see the notes after them.", "values": {"host_band_gap_eV": 5.14, "stable_charges": [1, 0, -1, -2], "transition_levels": [{"charges": "+1/0", "above_valence_band_eV": 1.03, "below_conduction_band_eV": 4.11}, {"charges": "0/-1", "above_valence_band_eV": 3.04, "below_conduction_band_eV": 2.11}, {"charges": "-1/-2", "above_valence_band_eV": 3.09, "below_conduction_band_eV": 2.05}], "formation_energy_with_fermi_level_at_valence_band_top_eV": {"+2": 1.69, "+1": 0.74, "0": 1.77, "-1": 4.81, "-2": 7.9}, "formation_energy_with_fermi_level_in_mid_gap_eV": 1.77, "growth_for_these_energies": {"favours_the_defect": "most", "chemical_potentials_from_elements_at_0_K_eV": {"O": -1.1}, "in_equilibrium_with": ["the phases into which the crystal would decompose, in its place", "O₂ gas at 1000 K and 1 bar"]}, "opposite_growth": {"chemical_potentials_from_elements_at_0_K_eV": {"O": -3.27}, "in_equilibrium_with": ["the phases into which the crystal would decompose, in its place", "elemental Zn", "solid ZnO from the Materials Project"], "adds_to_formation_energy_eV": 2.17}, "unpaired_electrons": {"+1": 1, "0": 0, "-1": 1, "-2": 0}, "capture_of_a_carrier": {"charge_before": -1, "captures": "hole", "zero_phonon_line_eV": 3.04, "relaxation_energy_eV": 2.0, "mean_phonon_energy_meV": 34, "huang_rhys_factor": 58.0, "classical_barrier_to_nonradiative_capture_eV": 0.14, "emission_peak_if_radiative_eV": 1.04, "emission_width_at_300_K_eV": 0.81}}, "structure": {"cell": {"a": 5.769, "b": 10.009, "c": 5.758, "beta": 109.37}, "sites": [["Ca", "2a", 0, 0, 0], ["Ca", "4g", 0, 0.3361, 0], ["Ca", "4h", 0, 0.1672, 0.5], ["Zn", "2d", 0, 0.5, 0.5], ["O", "4i", 0.2589, 0, 0.7417], ["O", "8j", 0.2444, 0.3381, 0.7465]], "relaxed_in": "r²SCAN", "starting_structure": "a calculated one from the Alexandria database"}, "ground_state": {"method": "r²SCAN", "program": "our DFT code", "energy_above_hull_meV_per_atom": 58, "magnetic_order": "none"}, "notes_on_the_results": {"notes": ["Aligned by the mean electrostatic potential, HSE06's valence-band top lies 0.73 eV below r²SCAN's, and its conduction-band bottom 0.24 eV above r²SCAN's, whose gap is 4.17 eV with the supercell's settings. Unless it is said below, a deep level stays put while those edges move, so its depth changes by that edge's shift.", "The formation energies and levels are from single points in our DFT code with r²SCAN, at the same k-point, on the structures that VASP relaxed: the perfect cell's and the defect's at charges of +2, +1, 0, −1 and −2. The elements' energies are our DFT code's too, as the chemical potentials are. The structures, the spins, the orbitals that decide which states count and the relaxation that follows a capture are VASP's. So are r²SCAN's own gap and band edges above, and the energy by which the perfect crystal traps a carrier, which therefore compares only roughly with the energies here.", "At a charge of −2, it has 4 Ca at 2.05 to 2.15 Å, and 2 O atoms have moved 0.5 to 0.7 Å away from it. At a charge of −1, with one unpaired electron and 57% of the atoms' spin on one O, it has 1 Zn at 1.85 Å, 3 Ca at 2.17 to 2.56 Å and 2 O at 2.17 to 2.24 Å. At a charge of 0, it has 1 O at 1.49 Å. At a charge of +1, with one unpaired electron and 74% of the atoms' spin on three O, it has 1 O at 1.45 Å.", "These energies put the crystal 58 meV per atom above its competing phases of other formulas, so it is taken as level with them, which narrows the chemical potentials' range or fixes them. From its element at 0 K, whatever else that would form, it costs 1.10 eV less.", "At a charge of −1 the defect can capture a hole from the valence-band top, which frees 3.04 eV. The atoms then move, by 3.3 amu^½ Å in mass-weighted distance, and give 2.00 eV to phonons, so the emission peaks at 1.04 eV. Of that relaxation, 0.42 eV is the correction for the cell's size, mostly for the ions' polarisation beyond it. The motion and its forces are only those within the cell. By the forces that set off that motion, the phonons' mean energy is 34 meV, and so the Huang–Rhys factor is 58. That makes the band 0.62 eV wide at half its height in the cold, and 0.81 eV at 300 K. The two states' parabolas cross 0.14 eV up, which is the classical barrier to capture without light. Any error in HSE06's gap passes into these energies. Stiff modes rule the phonons' mean energy, so the Huang–Rhys factor is a lower bound. The hole is taken from its band's edge, though by this method it first traps itself in this crystal, by 0.58 eV, which would lower the zero-phonon line by as much. In our tests in GaN, this method's emission peaks were 0.15 to 0.9 eV too low.", "O₂ is taken as no richer than at 1000 K and 1 bar, and all else is at 0 K. With the Fermi level less than 1.19 eV below the conduction-band bottom its energy is below zero, so it would form until it had pushed the Fermi level back. No growth is in equilibrium with so unstable a crystal. Its own atoms' chemical potentials are on average 0.06 eV higher than those that are used, and one element's may be many times that, which would shift the formation energies, but not the levels.", "At a charge of +2, where it isn't stable, the last carriers may be the band's own, which only so small a cell holds near the defect. The charge −1 is stable by only 0.03 eV, which is within this method's error, so it may not be stable at all. Each charge's spin was chosen at a k-point that splits degenerate levels, and in PBEsol unless another came close there, so a higher one may be the true one. Only its likeliest places were calculated, so a lower one may have been missed. Only the nearest neighbours are listed, so longer bonds may be left out. HSE06 often makes so wide a gap too narrow, by a few tenths of an eV or, in the widest, by over 2 eV, so levels may lie further from one edge or both than is given, and one just inside the true gap may be missed. The edges' error also passes into the formation energies of charged states, and of those with a shallow or localised carrier."]}, "run_times": {"this_property": ["Our DFT code, r²SCAN single point, 7 runs: from 4 s (12 atoms, 4×4×4 k-mesh) to 2.1 min (73 atoms, 1 k-point, spin-polarised, charged cell) on 4 vCPUs, summing to 8.2 min.", "Our DFT code, HSE06 single point with band energies (12 atoms, 36 k-points, bands at 4 k-points): 48 s on 16 vCPUs (AMD EPYC).", "Our DFT code, r²SCAN single point with band energies (12 atoms, 5×5×5 k-mesh, bands at 4 k-points): 12 s on 4 vCPUs (AMD EPYC).", "Our DFT code, r²SCAN DFPT Γ-point phonons, permittivity and Born charges with their ground state (12 atoms, 4×4×4 k-mesh, further k-points of its own for the field's response): 31 s on 16 vCPUs (AMD EPYC).", "pydefect, finite-size charge corrections, 16 runs: 2 to 3 s each on 4 vCPUs (Intel Xeon), summing to 37 s.", "Its runs, timed or not, include those on the perfect crystal, and any on an element, but not those behind its hull of competing phases."]}}